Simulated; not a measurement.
{"formula": "NaPu(HF2)2F2", "space_group": "P2_1/c", "property": "orbital make-up of the electronic states", "method": {"name": "r²SCAN+U (U = 1 eV on Pu), with Löwdin's projections of the states", "program": "dft", "known_error": "We haven't tested it with a U on an f shell, and without a U another choice of orbitals often changes a share by 10 to 60% of itself, and typically moves a centre by 0.1 eV, or by 0.3 for an early metal's d and 0.7 for a metal's p."}, "notes": ["The DFT code projects the states on free atoms' orbitals, made orthogonal by Löwdin's method, and our own script averages over energy, so counts and shares are approximate.", "A shell's centre is the mean energy of the middle 80% of its filled states, over all its element's atoms, and its marks are the means around their 10% and 90% points. Its count includes its share of the bonds, so a formally empty shell has one too.", "What a shell has below the lowest energy that is counted, as in the 2s bands of N, O and F, is left out, so its count can be short.", "Energies are from the valence-band top, and states are counted down to −12 eV. A shell may have gaps between its marks, so its centre is a mean and needn't be a level. Weight in a distant band can pull a mark far out, and the centre too.", "The U lowers the filled states of the shell that it acts on and raises the empty ones, so these figures depend on its size.", "In reality the 5f states of Pu are much changed by spin–orbit coupling and by correlation, which are left out, so their figures are only a rough guide.", "The shares of the highest filled and the lowest empty state are means over any states that are degenerate with them. Those within 0.3 eV can differ, since a flatter band nearby can outweigh that state.", "The rest of the states lies in shells that aren't named, such as most elements' outer s, or in no orbital, as between the atoms. Most metals' empty p shells aren't projected on, so their neighbours' counts and shares take in part of that weight.", "The d shell of Pu is wide enough to take in part of the neighbours' states, so its weight in the filled states can be too high.", "The remaining notes are on the crystal's structure and ground state.", "With spin–orbit coupling a gap in r²SCAN+U is usually too narrow, so it needn't be nearer the real one than the gap without.", "r²SCAN+U can choose the wrong magnetic order, or give one to a crystal that really has none."], "caution": "The crystal's structure or ground state is in some doubt; see the notes after the results.", "values": {"filled_shells": {"Pu 6d": {"electrons_per_atom": 0.9, "centre_eV": -6.02, "lower_mark_eV": -7.7, "upper_mark_eV": -5.1}, "Pu 5f": {"electrons_per_atom": 5.2, "centre_eV": -0.62, "lower_mark_eV": -2.6, "upper_mark_eV": 0.0}, "H 1s": {"electrons_per_atom": 0.3, "centre_eV": -9.64, "lower_mark_eV": -9.8, "upper_mark_eV": -9.4}, "F 2p": {"electrons_per_atom": 5.6, "centre_eV": -5.46, "lower_mark_eV": -7.8, "upper_mark_eV": -4.5}}, "shares_within_0.3_eV_of_the_valence_band_top_percent": {"Pu 5f": 96, "F 2p": 3, "the rest": 1}, "shares_within_0.3_eV_of_the_conduction_band_bottom_percent": {"Pu 5f": 94, "F 2p": 4, "the rest": 2}, "shares_of_the_highest_filled_state_percent": {"Pu 5f": 97, "F 2p": 3, "the rest": 1}, "shares_of_the_lowest_empty_state_percent": {"Pu 5f": 96, "F 2p": 3, "the rest": 1}}, "structure": {"cell": {"a": 3.982, "b": 6.835, "c": 9.907, "beta": 107.78}, "sites": [["Na", "2a", 0, 0, 0], ["Pu", "2d", 0.5, 0, 0.5], ["H", "4e", 0.477, 0.0982, 0.8159], ["F", "4e", 0.0256, 0.1743, 0.5538], ["F", "4e", 0.378, 0.5162, 0.7502], ["F", "4e", 0.3792, 0.1652, 0.9004]], "relaxed_in": "r²SCAN+U (U = 1 eV on Pu)", "starting_structure": "a calculated one from the Alexandria database"}, "ground_state": {"method": "r²SCAN+U", "program": "dft", "energy_above_hull_meV_per_atom": 71, "magnetic_order": "antiferromagnetic"}, "notes_on_the_results": {"notes": ["The remaining notes are on the crystal's structure and ground state.", "The ground state's moments on plutonium are the spins alone, without the orbital moments that spin–orbit coupling brings. The real moments on plutonium, and their order, may be quite different, or they may vanish.", "The electrons with a U may settle in several states, and this is the lowest that a search found in this cell.", "The ground state's band edges weren't searched for again with spin–orbit coupling, so its gap with that may be too wide."]}, "run_times": {"this_property": ["r²SCAN+U single point with density of states (40 atoms, 48 k-points, 384-point k-mesh for the density of states, spin-polarised): 8.4 min on 16 vCPUs (Intel Xeon)."]}}